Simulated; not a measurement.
{"formula": "AgHgSI", "space_group": "P2_12_12_1", "property": "band gap under pressure", "method": {"name": "r²SCAN+rVV10, from cells of slightly less and more volume with the shape and atoms relaxed, at 0 K", "program": "dft", "known_error": "In our tests of r²SCAN on nine mostly stiff crystals without moments, the gap's dE/d ln V was on average 1.0 eV from the measured one and its dE/dP 7 meV per GPa, though a soft crystal's error per GPa can be many times that."}, "notes": ["The slopes leave out spin–orbit coupling, which can change them.", "The remaining notes are on the crystal's structure and ground state.", "r²SCAN+rVV10 puts Cu's and Ag's filled d levels too high, so such a compound's gap is typically 0.6 to 1.1 eV too narrow, and can close."], "caution": "Some of these results are doubtful; see the notes after them.", "structure": {"cell": {"a": 7.089, "b": 7.693, "c": 8.456}, "sites": [["Ag", "4a", 0.1069, 0.1722, 0.3957], ["Hg", "4a", 0.2515, 0.7287, 0.4851], ["S", "4a", 0.0004, 0.3604, 0.1549], ["I", "4a", 0.0097, 0.3837, 0.6486]], "relaxed_in": "r²SCAN+rVV10", "starting_structure": "a calculated one from the Materials Project"}, "values": {"gap_slope_with_pressure_meV_per_GPa": 16.5, "gap_slope_with_log_volume_eV": -0.44, "least_direct_gap_slope_with_log_volume_eV": -0.44, "hydrostatic_bulk_modulus_GPa": 26.9}, "ground_state": {"method": "r²SCAN+rVV10", "program": "dft", "energy_above_hull_meV_per_atom": 0, "band_gap_eV": 1.77, "band_gap_with_spin_orbit_eV": 1.7, "magnetic_order": "none"}, "notes_on_the_results": {"notes": ["With 2% less and more volume (steps of 0.02 in ln V), and the shape and atoms relaxed, the pressure changes by +0.57 and −0.51 GPa, which is a bulk modulus of 26.9 GPa. Each 1% of volume changes a by 0.21%, b by 0.31% and c by 0.48%.", "The r²SCAN+rVV10 gap changes by +10 meV when squeezed and by −8 meV when stretched, so dE/d ln V is −0.44 eV and dE/dP is 16.5 meV per GPa.", "The gap stays direct, so the least direct gap has nearly the same slope.", "A slope of under 1 eV in the volume is within the method's error, so even its sign is unsure."]}, "run_times": {"this_property": ["r²SCAN+rVV10 relaxation in a fixed cell, 6 runs (16 atoms, 96 k-points): from 24 s (1 step) to 1.8 min (5 steps) on 16 vCPUs (Intel Xeon), summing to 6.6 min.", "r²SCAN+rVV10 single point with band energies, 3 runs (16 atoms, 24 k-points, bands at 30 k-points): 21 to 32 s each on 16 vCPUs (Intel Xeon), summing to 74 s.", "Together these used 2.1 vCPU-hours."]}}